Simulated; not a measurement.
{"formula": "V3AlH3", "space_group": "Pm-3n", "property": "optical response and colour of a metal", "method": {"name": "r²SCAN", "program": "dft", "known_error": "In our tests on 21 metals, its reflectance near 633 nm missed the measured one by 4 percentage points in the median, but by 19 to 28 in copper, TiN and AuAl₂, and in an earlier test by 38 in VN."}, "notes": ["The spectrum is that of independent particles, without local fields or spin–orbit coupling. The free electrons' damping isn't calculated, but taken as 0.1 eV. The transitions between bands are smeared by 0.1 eV, and their lifetimes, which would smooth peaks and dips, are left out.", "A reflectance is a flat surface's at normal incidence, and the colour is that of its mirror reflection in daylight. They and ε are means over polarisations. The film is free-standing and has that mean ε, and the sunlight is AM1.5G. The sphere is far smaller than the wavelength, and a value for a range is a mean over photon energy.", "The lowest plasmon is taken as the first energy at which ε₁ rises through zero with an ε₂ under 2, or under 5 if that zero is sharp. The strongest peak of energy loss can lie far higher. Over 8 eV ε₁ often grazes zero, so the plasmon can be many eV wide, and another zero could have counted. Its energy hasn't been tested against measurement."], "structure": {"cell": {"a": 4.988}, "sites": [["V", "6c", 0.25, 0, 0.5], ["Al", "2a", 0, 0, 0], ["H", "6d", 0.25, 0.5, 0]], "relaxed_in": "r²SCAN", "starting_structure": "a calculated one from the Alexandria database"}, "values": {"unscreened_plasma_energy_of_free_electrons_eV": 3.97, "lowest_plasmon_eV": 19.96, "interband_onset_eV": null, "reflectance_percent": {"450 nm": 60, "550 nm": 63, "633 nm": 60, "650 nm": 59}, "permittivity_at_633_nm": {"ε1": 5.2, "ε2": 35}, "interband_ε2": {"0.5 eV": 31, "0.75 eV": 25, "1 eV": 28, "1.25 eV": 29, "1.5 eV": 28, "2 eV": 35, "3 eV": 15, "5 eV": 5.0}, "colour_CIELAB": {"L*": 83, "a*": -2, "b*": 2, "C*": 2}, "sunlight_absorbed_by_an_opaque_piece_percent": 41, "daylight_through_a_10_nm_film_percent": 14, "absorption_of_a_small_sphere_in_water_um2_per_um3": {"400 to 700 nm": 12, "700 to 1350 nm": 3.9}, "mean_interband_ε2_from_800_to_2500_nm": 27}, "ground_state": {"method": "r²SCAN", "program": "dft", "energy_above_hull_meV_per_atom": 3, "magnetic_order": "none"}, "notes_on_the_results": {"notes": ["The mean ε₁ first rises through zero at 0.70 eV, but with an ε₂ of 26 that is too damped to count as a plasmon. The lowest zero that is sharp, or has little loss, is the plasmon at 19.96 eV.", "Up to 8 eV, the mean ε₂ of the transitions between bands has a local peak of 34 at 2.0 eV. It is already over 1 at 0.3 eV, the lowest energy that is looked at, so no onset is given. A clear window, in which it stays under 1 just above the plasmon, is looked for only where the plasmon lies under 5 eV.", "The absorption of a small sphere of it in water has no strong, clear peak between 0.5 and 5 eV, but rises to 94 μm² per μm³ by 5 eV. The sphere's plasmon needs ε₁ near −3.5 and a small ε₂."]}, "run_times": {"this_property": ["r²SCAN single point with independent-particle optics (14 atoms, 500 k-points, 123 bands, k·p interpolation between the k-points): 34 s on 4 vCPUs (Intel Xeon)."]}}